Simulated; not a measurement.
{"formula": "C6H9Br2IN2", "space_group": "P-1", "property": "relaxed structure and formation energy", "method": {"name": "r²SCAN+rVV10", "program": "dft", "known_error": "On molecular and organic crystals with hydrogen in our tests, none with a Hubbard U, it put 14 formation energies 0.1 eV per atom below their measured enthalpies, and made volumes 5% too small, on average. Its competing phases and elements may have used any of our builds. Put on one zero, their energies agreed within 0.13 meV per atom in nine of ten, but about one magnetic run in fifty ended in another state."}, "notes": ["The values with spin–orbit coupling rest on a further run, with no atom moved. All the others leave it out.", "The hull is built from a list of measured and predicted phases of these elements, in the same method. Most of those were relaxed by a learned potential and then loosely by DFT, which in a few left the potential's cell as it was.", "The formation energy leaves out zero-point energy, which matters with so much hydrogen, and in our tests those of compounds rich in N–H bonds lay 0.06 to 0.19 eV per atom below their measured enthalpies.", "The cohesive energy is relative to free atoms, and not to free molecules.", "An organic compound can lie far above the hull and still keep, since its bonds change only over high barriers.", "The groups are judged by their atoms' distances, and leave out bonds to metals.", "A label such as C1 counts that element's sites, in the structure's order.", "In a crystal of molecules, the gap in r²SCAN+rVV10 was typically 35 to 45% narrower than by G₀W₀ in our tests.", "With spin–orbit coupling a gap in r²SCAN+rVV10 is usually too narrow, so it needn't be nearer the real one than the gap without."], "values": {"formation_energy_eV_per_atom": -0.191, "energy_above_hull_meV_per_atom": 185, "cohesive_energy_eV_per_atom": 4.26, "band_gap_eV": 2.26, "gap_is_direct": false, "least_direct_gap_eV": 2.33, "density_g_per_cm3": 2.59, "volume_Å3_per_atom": 12.67, "magnetic_order": "none", "formation_energy_with_spin_orbit_eV_per_atom": -0.191, "band_gap_with_spin_orbit_eV": 2.14, "least_direct_gap_with_spin_orbit_eV": 2.2, "covalent_groups_of_non_metals_per_formula_unit": {"C6H9N2": 1, "IBr2": 1}, "dimensions_of_bonding": 0, "is_polar": false, "nearest_neighbours_Å": {"H–N": 1.01, "C–H": 1.08, "C–N": 1.34, "C–C": 1.37, "H–Br": 2.55, "I–Br": 2.7}, "neighbours": {"C1 and C2": "1 H at 1.08 to 1.09 Å and 2 C at 1.37 to 1.41 Å (C–C–C 120 to 122°)", "C3": "2 N at 1.34 and 1.35 Å and 1 C at 1.41 Å", "C4": "1 H at 1.08 Å, 1 N at 1.36 Å and 1 C at 1.37 Å (N–C–C 121°)", "C5": "3 C (1 at 1.37, 1 at 1.41 and 1 at 1.49 Å)", "C6": "3 H at 1.09 Å and 1 C at 1.49 Å", "H1 and H7": "1 N at 1.01 to 1.02 Å, facing 1 Br at 2.55 to 2.56 Å (N–H···Br 150 to 164°)", "H2, H3, H5, H6, H8 and H9": "1 C at 1.08 to 1.09 Å", "H4": "1 N at 1.01 Å, facing 1 Br at 2.81 Å (N–H···Br 131°)", "N1": "1 H at 1.02 Å and 2 C at 1.35 and 1.36 Å (C–N–C 123°)", "N2": "2 H at 1.01 Å (118° apart) and 1 C at 1.34 Å", "I": "2 Br at 2.70 and 2.75 Å (177° apart)", "Br1 and Br2": "1 H at 2.55 to 2.56 Å (bonded to another atom) and 1 I at 2.70 to 2.75 Å"}, "lowest_mixture_of_other_formulas": [{"formula": "NH4Br", "space_group": "P-43m", "share_of_atoms": 0.6, "formation_energy_eV_per_atom": -0.6, "structure_is_from": "the Materials Project"}, {"formula": "C", "share_of_atoms": 0.287}, {"formula": "CH4", "space_group": "I-43m", "share_of_atoms": 0.062, "formation_energy_eV_per_atom": -0.258, "structure_is_from": "the Materials Project"}, {"formula": "I2", "share_of_atoms": 0.05}], "energy_above_that_mixture_meV_per_atom": 185}, "measured": ["The calculation began from the structure of COD 2236552 (doi:10.1107/S1600536812036136).", "Measured: volume 13.57 Å³/atom (293 K, diffraction)."], "structure": {"cell": {"a": 8.101, "b": 8.362, "c": 9.243, "alpha": 107.75, "beta": 116.44, "gamma": 97.65}, "sites": [["C", "2i", 0.0587, 0.2049, 0.4074], ["C", "2i", 0.0814, 0.7247, 0.5827], ["C", "2i", 0.0892, 0.6789, 0.4267], ["C", "2i", 0.1833, 0.2218, 0.6987], ["C", "2i", 0.1954, 0.1749, 0.5493], ["C", "2i", 0.3473, 0.0972, 0.5387], ["H", "2i", 0.0391, 0.3213, 0.8209], ["H", "2i", 0.064, 0.171, 0.2867], ["H", "2i", 0.187, 0.703, 0.6925], ["H", "2i", 0.2145, 0.5627, 0.2895], ["H", "2i", 0.281, 0.207, 0.8167], ["H", "2i", 0.2856, -0.0168, 0.4128], ["H", "2i", 0.3166, 0.5848, 0.5068], ["H", "2i", 0.4605, 0.193, 0.5469], ["H", "2i", 0.4167, 0.0561, 0.6465], ["N", "2i", 0.0452, 0.2925, 0.708], ["N", "2i", 0.2233, 0.6131, 0.408], ["I", "2i", 0.3014, 0.0617, 0.1002], ["Br", "2i", 0.1492, 0.7129, 0.0242], ["Br", "2i", 0.456, 0.4086, 0.1905]], "relaxed_in": "r²SCAN+rVV10", "before_relaxation": {"source": "a measured one from the Crystallography Open Database", "space_group": "P-1", "cell": {"a": 8.365, "b": 8.423, "c": 9.232, "alpha": 105.11, "beta": 115.37, "gamma": 98.24}, "sites": [["C", "2i", 0.0533, 0.2076, 0.4194], ["C", "2i", 0.0867, 0.7314, 0.5793], ["C", "2i", 0.0931, 0.6777, 0.4252], ["C", "2i", 0.1819, 0.2455, 0.7061], ["C", "2i", 0.1936, 0.1936, 0.5625], ["C", "2i", 0.3488, 0.1264, 0.5598], ["H", "2i", 0.0387, 0.3331, 0.8057], ["H", "2i", 0.0562, 0.1728, 0.3166], ["H", "2i", 0.1776, 0.7251, 0.6789], ["H", "2i", 0.2249, 0.5879, 0.3138], ["H", "2i", 0.2732, 0.2406, 0.8064], ["H", "2i", 0.2999, 0.0087, 0.483], ["H", "2i", 0.3118, 0.6053, 0.4979], ["H", "2i", 0.413, 0.1938, 0.5211], ["H", "2i", 0.4329, 0.1335, 0.6734], ["N", "2i", 0.0416, 0.3049, 0.7106], ["N", "2i", 0.2255, 0.6164, 0.4106], ["I", "2i", 0.2935, 0.0478, 0.0972], ["Br", "2i", 0.1424, 0.7085, 0.0149], ["Br", "2i", 0.4426, 0.3862, 0.1906]]}}, "notes_on_the_results": {"notes": ["DFT reaches this structure both by itself and after a learned potential has taken the relaxation's first steps. No distortion of lower symmetry was looked for, except any that an order of spins or orbitals brings, so the crystal may be unstable against one.", "Its volume ends 7% smaller than in the measured structure from which it began. The calculation leaves out thermal and zero-point expansion.", "The strongest bonds, judged by their lengths, form separate C₆H₉N₂ and IBr₂ groups, and the shortest contact between those is H–Br at 2.55 Å. Between atoms other than H it is C–C at 3.35 Å.", "The formation energy is relative to graphite, H₂ molecules, N₂ molecules, solid I₂ and solid Br₂.", "No moments survive from a start with parallel spins.", "The band gap is indirect, from the zone-boundary point k = (0, 0, 0.5) to a point near k = (0.09, −0.46, 0.13). The least direct gap lies at the zone-boundary point k = (0, 0.5, −0.5). Here k is in the reciprocal axes of the conventional cell."]}, "run_times": {"relaxation_and_ground_state": ["The learned potential PET-MAD, first guess at the structure, which DFT may not use (40 atoms): 30 s on 4 vCPUs (Intel Xeon).", "r²SCAN+rVV10 single point, 3 runs (40 atoms): from 7 s (16 k-points) to 17 s (3×3×3 k-mesh, spin-polarised) on 16 vCPUs (AMD EPYC), summing to 38 s.", "r²SCAN+rVV10 relaxation, 4 runs (40 atoms): from 11 s (3×3×3 k-mesh, 2 steps) to 42 s (3×3×3 k-mesh, 17 steps) on 16 vCPUs (AMD EPYC), summing to 1.7 min.", "r²SCAN+rVV10 single point with band energies, 3 runs (40 atoms, 3×3×3 k-mesh): from 10 s (bands at 15 k-points) to 21 s (bands at 97 k-points) on 16 vCPUs, summing to 51 s.", "r²SCAN+rVV10+SOC single point with band energies, 2 runs (40 atoms, 16 k-points): 18 s (bands at 12 k-points) and 34 s (with a search for the band edges over many further k-points) on 16 vCPUs (AMD EPYC).", "Together these used 67 vCPU-minutes."]}}